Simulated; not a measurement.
{"formula": "RhPd2Sb6", "space_group": "P-31m", "property": "orbital make-up of the electronic states", "method": {"name": "r²SCAN, with Löwdin's projections of the states", "program": "our DFT code", "known_error": "In our tests on 61 crystals, our DFT code and VASP agreed within 0.05 eV on a centre and 1 point on a share nine times in ten, but another choice of orbitals often changes a share by 10 to 60% of itself, and typically moves a centre by 0.1 eV, or by 0.3 for an early metal's d and 0.7 for a metal's p."}, "notes": ["Our DFT code projects the states on free atoms' orbitals, made orthogonal by Löwdin's method, and our own script averages over energy, so counts and shares are approximate.", "A shell's centre is the mean energy of the middle 80% of its filled states, over all its element's atoms, and its marks are the means around their 10% and 90% points. Its count includes its share of the bonds, so a formally empty shell has one too.", "Energies are from the Fermi level, and states are counted down to −12 eV, or −17 for Sb 5s and Sb 5p. A shell may have gaps between its marks, so its centre is a mean and needn't be a level. Weight in a distant band can pull a mark far out, and the centre too.", "Densities of states are of both spins, and are converged to about 5%, except beside narrow peaks and in dips. Those at the Fermi level are averaged over about 0.1 eV, so beside a steep edge they take in its tail.", "The rest of the states lies in shells that aren't named, such as most elements' outer s, or in no orbital, as between the atoms. Most metals' empty p shells aren't projected on, so their neighbours' counts and shares take in part of that weight.", "These states are calculated without spin–orbit coupling, which would split Sb 5p."], "values": {"filled_shells": {"Rh 4d": {"electrons_per_atom": 8.4, "centre_eV": -2.71, "lower_mark_eV": -4.9, "upper_mark_eV": -1.3}, "Pd 4d": {"electrons_per_atom": 9.2, "centre_eV": -3.99, "lower_mark_eV": -5.6, "upper_mark_eV": -2.5}, "Sb 5s": {"electrons_per_atom": 1.7, "centre_eV": -9.34, "lower_mark_eV": -11.4, "upper_mark_eV": -4.2}, "Sb 5p": {"electrons_per_atom": 3.2, "centre_eV": -3.14, "lower_mark_eV": -6.6, "upper_mark_eV": -0.7}}, "states_at_the_fermi_level_per_eV_per_atom": 0.4, "mean_states_per_eV_per_atom_in_ranges_from_the_fermi_level": {"−1.5 to 0 eV": 0.51, "−0.3 to 0 eV": 0.42, "0 to 0.3 eV": 0.36, "0 to 1.5 eV": 0.35}, "shares_at_the_fermi_level_percent": {"Sb 5p": 74, "Rh 4d": 9, "Pd 4d": 6, "Sb 5s": 5, "the rest": 5}, "states_at_the_fermi_level_per_eV_per_atom_of_its_element": {"Rh 4d": 0.32, "Pd 4d": 0.11, "Sb 5s": 0.032, "Sb 5p": 0.44}}, "structure": {"cell": {"a": 6.827, "c": 5.236}, "sites": [["Rh", "1a", 0, 0, 0], ["Pd", "2d", "1/3", "2/3", 0.5], ["Sb", "6k", 0.3534, 0, 0.2172]], "relaxed_in": "r²SCAN", "starting_structure": "a calculated one from the Alexandria database"}, "ground_state": {"method": "r²SCAN", "program": "our DFT code", "energy_above_hull_meV_per_atom": 88, "magnetic_order": "none"}, "notes_on_the_results": {"notes": ["Within 1.5 eV of the Fermi level the density of states, per eV and atom and averaged over about 0.1 eV, is highest (0.63) at the lower end of that range. Within 1.5 eV of the Fermi level it is lowest (0.24) at +0.45 eV."]}, "run_times": {"this_property": ["Our DFT code, r²SCAN single point with density of states (9 atoms, 252 k-points, 1,573-point k-mesh for the density of states): 16 s on 16 vCPUs (AMD EPYC)."]}}